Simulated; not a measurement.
{"formula": "HoRh2Ge2", "space_group": "I4/mmm", "property": "surface energy and work function", "of": {"face": "(1 0 1)", "terminations": ["Rh, with Ge at 0.49 Å beneath it as cut", "Ho, with Rh at 0.95 Å beneath it as cut"]}, "method": {"name": "r²SCAN on a slab", "program": "our DFT code", "known_error": "In our r²SCAN tests, work functions were 0.2 eV too low on average and up to 0.7 (37 faces of 16 crystals), and five elements' mean surface energies within 21% of measurement; compounds' are untested."}, "notes": ["The surface stress is rough: in our test on one face of a metal, it went from 0.8 to 1.9 N/m with the mesh and the thickness.", "The cut breaks 17.7 Ho–Ge (3.15 Å), 17.7 Ho–Rh (3.28 Å), 8.8 Rh–Ge (2.44 Å) and 8.8 Rh–Rh (2.90 Å) bonds per nm², for the two new faces together.", "The slab's two sides differ, so its energy and stress are their means, and any pair of numbers is in the order of the terminations.", "The slab is bare and stoichiometric. A learned potential (PET-OMat) chose its cut and starting positions, from which r²SCAN relaxed it, with its middle held. A reconstruction may have been missed, and no other thickness was tried.", "The remaining notes are on the crystal's structure and ground state.", "Ho is calculated as trivalent, with its 4f electrons held in the core, so their moment and levels are left out. Its PAW file is pslibrary's, regenerated with an added f projector that was set by agreement with VASP."], "values": {"mean_surface_energy_J_per_m2": 1.69, "work_function_eV": [4.78, 2.91], "mean_tensile_surface_stress_averaged_over_directions_N_per_m": 1.0, "outer_atoms_move_out_from_slab_middle_A": [{"Rh": -0.26}, {"Ho": -0.29}]}, "structure": {"cell": {"a": 4.097, "c": 10.261}, "sites": [["Ho", "2a", 0, 0, 0], ["Rh", "4d", 0, 0.5, 0.25], ["Ge", "4e", 0, 0, 0.3786]], "relaxed_in": "r²SCAN", "starting_structure": "a calculated one from the Materials Project", "slab": {"atoms": 20, "thickness_A": 15.2, "surface_cell": {"a": 4.1, "b": 5.89, "gamma": 110.3}}}, "ground_state": {"method": "r²SCAN", "program": "our DFT code", "energy_above_hull_meV_per_atom": 0, "magnetic_order_without_4f_moments": "none"}, "notes_on_the_results": {"notes": ["Another cut of this face gives 1.68 J/m²."]}, "run_times": {"this_property": ["The learned potential PET-OMat, first guess at the structure, which DFT may not use (5 atoms): 7 s on 4 vCPUs (Intel Xeon).", "The learned potential PET-OMat, screening and relaxations of candidate slabs, 3 runs (at most 112 atoms): from 28 s (1 face) to 3.5 min (13 faces) on 16 vCPUs, summing to 4.6 min.", "Our DFT code, r²SCAN relaxation in a fixed cell, 2 runs (cell with vacuum, 5 steps): 24 s (15 atoms, 81 k-points) and 4.1 min (30 atoms, 49 k-points) on 4 vCPUs (Intel Xeon).", "Our DFT code, r²SCAN relaxation in a fixed cell, 3 runs (cell with vacuum): from 51 s (20 atoms, 81 k-points, 6 steps) to 93 s (40 atoms, 36 k-points, 6 steps) on 16 vCPUs (AMD EPYC), summing to 3.3 min.", "Our DFT code, r²SCAN single point, 5 runs: from 40 s (15 atoms, 196 k-points, cell with vacuum) to 2.8 min (10 atoms, 1,300 k-points) on 4 vCPUs, summing to 6.6 min.", "Our DFT code, r²SCAN single point, 5 runs: from 27 s (10 atoms, 1,260 k-points) to 2.1 min (30 atoms, 100 k-points, cell with vacuum) on 16 vCPUs (AMD EPYC), summing to 6.5 min.", "Together these used 4.6 vCPU-hours.", "These runs were for 5 cuts of its faces together."]}}